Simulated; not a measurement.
{"material": "amorphous SiO₂/largely crystalline HfO₂ with an oxide layer of 50% Hg and 50% Ta", "family": "dipole layers between amorphous silica and largely crystalline hafnia", "design": {"dopant": "Hg", "codopant": "Ta", "share": 50}, "added_cations_1e14_per_cm2": {"Hg": 3.63, "Ta": 3.63}, "method": "Learned potentials made this structure. NEP89 quenched the two films, and PET-MAD relaxed them, and then, with every mass set to 25 u, melted the middle of the stack at 5000 K, held it at 3200 K for 4.5 ps, cooled it to 1400 K in 9 ps and then to 100 K, and relaxed it. r²SCAN at 500 eV (PAW, Γ point, dipole correction) then relaxed it for up to 12 steps, towards 0.12 eV/Å. Atoms tagged 0 stayed where the potentials put them, and those tagged 2 moved as one body. The undoped stacks' and crystalline oxides' values were calculated beforehand in the DFT code, with the same PAW files. A threshold shift is the vacuum step of a blank, which is the same stack with a layer of HfO₂, less this stack's.", "check_against_measurements": "This method missed its check: for six elements, differences between mean shifts were 0.32 V off, where 0.25 was allowed and predicting no change gives 0.44. That supports a large change's direction, and not its size. The other quantities are unchecked. No measured shift was compared for Hg.", "limits": "There is no silicon channel, gate metal or fixed charge, and the layer was put at the interface by hand. The potentials have no explicit long-range electrostatics. PET-MAD's energies favour large dipoles more than r²SCAN's do, so it probably exaggerates differences between layers. The slab's free faces can set its gap. The melt's height is fixed by an assumed volume for each oxide, which the added thickness mostly repeats.", "note": "This is one small glass. Its step scatters from glass to glass by 0.6 to 1.2 V, depending on the layer, so only the mean of many is a prediction. A state's shares are as the DFT code divides it among the atoms, and another division would give other shares.", "zero_of_the_shifts": "The blank only adds HfO₂ to HfO₂, which should shift nothing, yet its vacuum step lies 0.26 ± 0.05 V from that of the stack with no layer, for an unknown cause. So the zero of these shifts is unsure by about that much, and those from the blank were mostly more negative than the measured ones.", "r2SCAN": {"vacuum_step_hafnia_less_silica_eV": -0.823, "slab_gap_eV": 2.99, "highest_filled_state_shares": {"Si": 0.0, "O": 0.95, "Hf": 0.05, "Hg": 0.0, "Ta": 0.0}, "lowest_empty_state_shares": {"Si": 0.02, "O": 0.49, "Hf": 0.03, "Hg": 0.42, "Ta": 0.04}, "threshold_shift_V": -0.581, "largest_force_left_eV_per_angstrom": 0.111, "dopants": {"Hg": {"effective_coordination_number": 2.02, "oxygen_bond_angstrom": 1.981, "share_of_its_oxygens_on_Si": 0.43, "share_of_its_oxygens_on_Hf": 0.29}, "Ta": {"effective_coordination_number": 4.8, "oxygen_bond_angstrom": 1.925, "share_of_its_oxygens_on_Si": 0.22, "share_of_its_oxygens_on_Hf": 0.61}}, "Si_O_Si_bridges": 42, "oxygens_on_one_Si": 11, "O_O_bonds": 0}, "structure_from_the_learned_potentials": {"cell_angstrom": [10.5, 10.5, 29.0], "elements": "Si O Si O O Si Si O Si O O O O Si O Si O O O O Si O Si O O Si Si Si O O O O Si O O Si O O O Si O O O Si O Si O O O O O O O Si Si O O O O O O O Si Si Si O Si O O Si O O O Hf O O O Hf Hf O Hf O O O O O O O O O O Hf O O O Hf O O O Hf O O O O O Hf O O O Hf O Hf O Hf Hf O Hf O O O O O Hf Hf O Hf Hf O O O Hf O Hf Hf O O Hf O O O Hf O Hf Hf Hg O O Ta Ta O Ta O Ta O O O O Hg Hg O O O O Hg O O", "tags": "0000110001101111111110100001111010101101010011010100110011100000000011001221112122121221222111111121221122212212212212111222111122122112212221111111111111111111111111", "positions_angstrom": [[4.75, 7.036, 8.506], [2.42, 5.132, 5.76], [0.911, 1.338, 6.025], [9.968, 1.146, 5.256], [8.332, 0.353, 11.864], [7.987, 6.233, 9.027], [4.015, 5.354, 6.138], [6.361, 6.863, 8.716], [9.177, 10.267, 5.689], [10.486, 5.52, 15.719], [5.955, 1.46, 11.948], [8.077, 5.046, 7.859], [1.401, 3.769, 13.299], [3.395, 2.113, 10.135], [7.831, 5.515, 10.577], [0.906, 0.05, 10.251], [3.517, 3.617, 9.461], [3.716, 9.755, 11.219], [4.532, 1.203, 9.409], [1.273, 9.085, 9.581], [2.258, 4.709, 9.227], [4.184, 5.686, 7.747], [4.537, 8.352, 11.249], [8.884, 2.545, 7.971], [4.571, 6.675, 5.35], [6.017, 2.934, 6.113], [1.333, 4.062, 6.354], [7.338, 1.421, 11.104], [3.932, 7.665, 12.612], [6.964, 4.388, 12.988], [6.13, 8.548, 11.364], [9.097, 10.41, 7.329], [10.319, 3.364, 13.338], [2.568, 8.235, 5.369], [2.039, 1.17, 10.034], [8.727, 3.839, 6.998], [0.481, 10.167, 11.785], [7.088, 0.988, 9.559], [7.56, 3.459, 5.908], [8.044, 4.372, 11.736], [10.188, 4.301, 6.361], [7.963, 2.915, 11.04], [1.618, 2.688, 5.519], [0.97, 7.788, 8.722], [1.752, 6.363, 8.936], [9.778, 0.46, 12.614], [4.386, 8.223, 7.446], [10.254, 1.988, 12.5], [6.209, 0.022, 7.365], [9.992, 0.638, 9.697], [0.701, 8.116, 7.187], [10.209, 9.089, 5.169], [1.737, 4.63, 10.799], [2.523, 4.03, 12.133], [6.171, 10.5, 5.735], [0.667, 1.459, 7.625], [9.371, 7.132, 9.028], [3.266, 2.6, 11.735], [4.128, 7.414, 9.955], [5.818, 1.536, 5.274], [7.659, 10.104, 5.159], [1.819, 3.884, 7.875], [4.148, 8.184, 5.823], [5.887, 1.155, 8.475], [1.2, 8.951, 5.883], [4.926, 4.071, 5.72], [9.696, 1.158, 8.215], [5.078, 9.391, 5.234], [9.48, 4.483, 12.509], [6.659, 4.561, 14.591], [1.77, 10.483, 5.895], [5.759, 2.565, 7.684], [6.868, 7.742, 20.223], [4.387, 2.497, 23.416], [0.386, 9.501, 21.828], [0.634, 3.426, 17.481], [4.358, 9.489, 17.816], [5.45, 9.273, 19.719], [7.052, 7.747, 22.314], [1.872, 0.137, 14.664], [4.389, 5.996, 23.415], [3.243, 0.748, 23.838], [9.47, 1.324, 19.492], [5.686, 7.746, 23.786], [9.479, 8.483, 19.356], [0.388, 5.999, 21.828], [5.637, 9.5, 21.83], [1.389, 0.164, 17.244], [0.434, 4.247, 23.783], [8.162, 2.497, 22.025], [8.165, 5.998, 22.023], [1.815, 5.052, 16.538], [4.455, 4.617, 20.023], [5.57, 5.761, 14.657], [2.062, 4.025, 20.165], [2.888, 5.995, 19.536], [6.854, 9.447, 18.236], [1.89, 1.233, 20.017], [8.493, 4.247, 23.836], [9.348, 3.95, 16.555], [5.634, 2.498, 21.829], [3.245, 7.748, 23.837], [3.42, 2.271, 18.086], [1.579, 7.397, 20.215], [0.383, 2.496, 21.825], [9.638, 2.496, 23.413], [3.242, 4.248, 23.841], [4.427, 7.386, 19.559], [5.684, 4.246, 23.786], [9.641, 9.496, 23.416], [7.166, 0.555, 20.12], [9.638, 5.996, 23.413], [0.436, 0.748, 23.785], [4.948, 3.807, 17.2], [1.802, 4.248, 22.312], [2.915, 9.498, 22.026], [7.609, 2.576, 19.486], [5.637, 5.997, 21.828], [6.076, 5.306, 17.787], [9.053, 6.086, 17.746], [5.71, 2.638, 18.786], [8.495, 0.749, 23.84], [4.389, 9.498, 23.415], [7.052, 0.747, 22.315], [10.347, 8.193, 16.104], [10.203, 6.427, 19.459], [6.032, 5.948, 19.642], [9.103, 10.44, 17.203], [2.912, 2.498, 22.027], [2.916, 5.996, 22.026], [2.904, 0.394, 18.434], [5.685, 0.749, 23.787], [1.801, 0.747, 22.311], [0.062, 10.086, 15.87], [9.837, 4.388, 19.798], [8.164, 9.498, 22.032], [1.803, 7.747, 22.312], [3.226, 3.704, 15.802], [8.494, 7.745, 23.84], [0.436, 7.749, 23.784], [7.051, 4.247, 22.312], [8.17, 2.881, 17.673], [3.999, 2.622, 20.066], [0.461, 2.81, 19.495], [2.561, 1.942, 15.225], [3.487, 5.264, 17.686], [3.541, 5.065, 12.843], [3.96, 6.511, 14.092], [8.994, 6.903, 15.834], [4.65, 8.101, 15.261], [5.779, 8.972, 16.456], [9.845, 3.004, 14.846], [8.631, 10.059, 18.946], [7.167, 4.358, 20.266], [5.994, 3.358, 15.452], [2.48, 6.394, 15.147], [7.314, 7.871, 16.209], [7.477, 7.854, 12.64], [6.04, 0.83, 13.799], [1.21, 6.024, 18.242], [8.768, 7.238, 13.992], [6.096, 0.068, 15.618], [7.968, 5.06, 15.421], [2.834, 10.18, 12.955], [4.344, 0.497, 19.997], [9.642, 10.41, 14.104]]}, "structure_after_r2SCAN": {"cell_angstrom": [10.5, 10.5, 29.0], "elements": "Si O Si O O Si Si O Si O O O O Si O Si O O O O Si O Si O O Si Si Si O O O O Si O O Si O O O Si O O O Si O Si O O O O O O O Si Si O O O O O O O Si Si Si O Si O O Si O O O Hf O O O Hf Hf O Hf O O O O O O O O O O Hf O O O Hf O O O Hf O O O O O Hf O O O Hf O Hf O Hf Hf O Hf O O O O O Hf Hf O Hf Hf O O O Hf O Hf Hf O O Hf O O O Hf O Hf Hf Hg O O Ta Ta O Ta O Ta O O O O Hg Hg O O O O Hg O O", "tags": "0000110001101111111110100001111010101101010011010100110011100000000011001221112122121221222111111121221122212212212212111222111122122112212221111111111111111111111111", "positions_angstrom": [[4.75, 7.036, 8.506], [2.42, 5.132, 5.76], [0.911, 1.338, 6.025], [9.968, 1.146, 5.256], [8.353, 0.476, 11.825], [8.015, 6.275, 8.977], [4.015, 5.354, 6.138], [6.361, 6.863, 8.716], [9.177, 10.267, 5.689], [10.601, 5.525, 15.427], [6.003, 1.66, 11.868], [8.077, 5.046, 7.859], [1.451, 3.847, 13.281], [3.397, 2.126, 10.116], [7.898, 5.606, 10.519], [0.916, 0.056, 10.224], [3.53, 3.635, 9.45], [3.764, 9.802, 11.102], [4.531, 1.214, 9.389], [1.287, 9.089, 9.567], [2.26, 4.715, 9.214], [4.184, 5.686, 7.747], [4.566, 8.398, 11.164], [8.884, 2.545, 7.971], [4.571, 6.675, 5.35], [6.017, 2.934, 6.113], [1.333, 4.062, 6.354], [7.379, 1.528, 11.032], [3.942, 7.718, 12.501], [7.021, 4.434, 12.824], [6.157, 8.609, 11.249], [9.097, 10.41, 7.329], [10.368, 3.42, 13.264], [2.568, 8.235, 5.369], [2.042, 1.181, 10.001], [8.727, 3.839, 6.998], [0.484, 10.175, 11.752], [7.109, 1.0, 9.525], [7.56, 3.459, 5.908], [8.128, 4.426, 11.618], [10.188, 4.301, 6.361], [8.051, 2.993, 10.873], [1.618, 2.688, 5.519], [0.97, 7.788, 8.722], [1.764, 6.367, 8.925], [9.813, 0.538, 12.55], [4.386, 8.223, 7.446], [10.372, 2.038, 12.414], [6.209, 0.022, 7.365], [9.994, 0.634, 9.688], [0.701, 8.116, 7.187], [10.209, 9.089, 5.169], [1.716, 4.618, 10.764], [2.552, 4.057, 12.086], [6.171, 10.5, 5.735], [0.667, 1.459, 7.625], [9.421, 7.158, 8.961], [3.254, 2.6, 11.712], [4.119, 7.414, 9.93], [5.818, 1.536, 5.274], [7.659, 10.104, 5.159], [1.819, 3.884, 7.875], [4.148, 8.184, 5.823], [5.887, 1.155, 8.475], [1.2, 8.951, 5.883], [4.926, 4.071, 5.72], [9.696, 1.158, 8.215], [5.078, 9.391, 5.234], [9.558, 4.52, 12.383], [6.749, 4.565, 14.427], [1.77, 10.483, 5.895], [5.759, 2.565, 7.684], [7.011, 7.659, 19.925], [4.526, 2.412, 23.109], [0.526, 9.415, 21.521], [0.77, 3.374, 17.163], [4.465, 9.401, 17.535], [5.536, 9.153, 19.438], [7.192, 7.661, 22.006], [1.925, 0.098, 14.547], [4.529, 5.91, 23.108], [3.383, 0.662, 23.531], [9.623, 1.222, 19.232], [5.825, 7.66, 23.479], [9.632, 8.375, 19.067], [0.528, 5.914, 21.521], [5.777, 9.414, 21.522], [1.404, 0.234, 17.108], [0.574, 4.161, 23.476], [8.302, 2.411, 21.718], [8.305, 5.912, 21.716], [1.92, 4.985, 16.246], [4.594, 4.527, 19.682], [5.611, 5.706, 14.562], [2.189, 3.935, 19.861], [3.016, 5.9, 19.23], [6.956, 9.351, 18.0], [2.063, 1.164, 19.741], [8.633, 4.162, 23.529], [9.405, 4.046, 16.48], [5.774, 2.413, 21.522], [3.385, 7.662, 23.53], [3.555, 2.196, 17.792], [1.709, 7.311, 19.909], [0.523, 2.41, 21.518], [9.778, 2.41, 23.105], [3.382, 4.162, 23.534], [4.557, 7.284, 19.267], [5.824, 4.161, 23.478], [9.781, 9.411, 23.109], [7.296, 0.488, 19.844], [9.778, 5.91, 23.106], [0.576, 0.663, 23.478], [5.054, 3.738, 16.952], [1.941, 4.162, 22.005], [3.055, 9.413, 21.719], [7.75, 2.492, 19.197], [5.777, 5.911, 21.521], [6.217, 5.224, 17.489], [9.167, 6.021, 17.466], [5.855, 2.553, 18.51], [8.635, 0.664, 23.533], [4.528, 9.412, 23.108], [7.191, 0.662, 22.007], [10.507, 8.182, 15.863], [10.345, 6.359, 19.186], [6.178, 5.859, 19.34], [9.132, 10.358, 16.999], [3.052, 2.413, 21.72], [3.056, 5.911, 21.719], [3.037, 0.32, 18.147], [5.825, 0.663, 23.48], [1.941, 0.661, 22.004], [0.133, 10.086, 15.718], [9.95, 4.256, 19.407], [8.303, 9.412, 21.725], [1.943, 7.662, 22.004], [3.374, 3.669, 15.503], [8.634, 7.659, 23.532], [0.576, 7.663, 23.477], [7.191, 4.162, 22.004], [8.282, 2.751, 17.381], [4.15, 2.523, 19.787], [0.622, 2.693, 19.16], [2.644, 1.908, 15.025], [3.603, 5.207, 17.386], [3.619, 5.098, 12.684], [4.053, 6.535, 13.953], [9.161, 6.903, 15.507], [4.821, 8.134, 14.998], [5.953, 8.985, 16.211], [9.824, 3.062, 14.729], [8.748, 9.962, 18.746], [7.305, 4.281, 19.962], [6.141, 3.29, 15.224], [2.576, 6.461, 14.992], [7.496, 7.907, 15.893], [7.554, 7.9, 12.452], [6.111, 0.992, 13.712], [1.326, 5.94, 17.953], [8.957, 7.277, 13.676], [6.199, 0.142, 15.488], [8.061, 5.106, 15.207], [2.881, 10.165, 12.846], [4.48, 0.414, 19.701], [9.642, 10.483, 14.027]]}, "run_times": ["melt and quench of 2 cells with the learned potential PET-MAD, 64 runs (166 atoms): 2,967 to 5,848 s each on 4 vCPUs (AMD EPYC, Intel Xeon).", "r²SCAN relaxation, 120 runs (166 atoms): 178 to 1,209 s each on 16 vCPUs (AMD EPYC, Intel Xeon).", "HSE06 single point, 3 runs (166 atoms): 631 to 930 s each on 16 vCPUs (AMD EPYC, Intel Xeon)."]}